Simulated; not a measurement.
{"formula": "AgCuPd2F8", "space_group": "C2/m", "property": "Bader charges", "method": {"name": "r²SCAN+U (U = 3 eV on Cu), with Bader's analysis of the density", "program": "our DFT code", "known_error": "In our tests on over 100 crystals, our DFT code's and VASP's mean charges of an element differed by 0.01 e in the median, and by about 0.3 e at most, in perchlorates, where our DFT code's match a calculation with all the electrons."}, "notes": ["A Bader charge is not an oxidation state: in a salt it's usually smaller, and in an alloy it also counts how the atoms share the space.", "Our own script averages the atoms' charges, and gives any maximum of the density on a bond between two like atoms of a non-metal or metalloid to those atoms.", "Electrons between the atoms, as in an electride, count as an atom's unless the density has a maximum there.", "The remaining notes are on the crystal's structure and ground state.", "r²SCAN+U can choose the wrong magnetic order, or give one to a crystal that really has none."], "caution": "The crystal's structure or ground state is in some doubt; see the notes after the results.", "structure": {"cell": {"a": 6.843, "b": 6.615, "c": 7.22, "beta": 95.49}, "sites": [["Ag", "2a", 0, 0, 0], ["Cu", "2c", 0, 0, 0.5], ["Pd", "4i", 0.4836, 0, 0.7369], ["F", "4i", 0.2784, 0, 0.5193], ["F", "4i", 0.3242, 0, 0.0442], ["F", "8j", 0.0077, 0.2018, 0.2747]], "relaxed_in": "r²SCAN+U (U = 3 eV on Cu)", "starting_structure": "a calculated one from the Alexandria database"}, "values": {"mean_charges_e": {"Ag": 1.0, "Cu": 1.47, "Pd": 1.35, "F": -0.65}, "mean_basin_volumes_Å3": {"Ag": 17.6, "Cu": 9.1, "Pd": 15.2, "F": 13.2}}, "ground_state": {"method": "r²SCAN+U", "program": "our DFT code", "energy_above_hull_meV_per_atom": 72, "magnetic_order": "ferrimagnetic", "kind_of_order_is_decided_in_this_method": false}, "notes_on_the_results": {"notes": ["The remaining notes are on the crystal's structure and ground state.", "The magnetic order is undecided, since the lowest states are too close to rank with confidence.", "The crystal comes out as a metal with its U, which suits insulators: a U favours moments, and an order of charges or orbitals that would open a gap can be missed."]}, "run_times": {"this_property": ["Our DFT code, r²SCAN+U single point with Bader charges (12 atoms, 576 k-points, spin-polarised): 63 s on 16 vCPUs (AMD EPYC)."]}}